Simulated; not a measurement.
{"formula": "CuInF6", "space_group": "C2/m", "property": "magnetic ground state among collinear orders", "method": {"name": "r²SCAN+rVV10", "program": "dft", "known_error": "On insulators without a U in our tests, it told rightly whether a magnet has a net moment or is an antiferromagnet in 124 of 135, missed measured ordered moments by 0.4 μB on average, and gave an order to 9 of 22 that really have none. Its competing phases and elements may have used any of our builds. Put on one zero, their energies agreed within 0.13 meV per atom in nine of ten, but about one magnetic run in fifty ended in another state."}, "notes": ["The moments are spins alone, and a site's is that within a sphere whose radius is about 0.4 of its atom's shortest bond.", "A label such as F1 counts that element's sites, in the structure's order.", "Without a U, the gap in r²SCAN+rVV10 of a compound with moments on an open d shell can be several times too narrow."], "caution": "Some of these results are doubtful; see the notes after them.", "structure": {"cell": {"a": 5.035, "b": 8.075, "c": 4.945, "beta": 103.21}, "sites": [["Cu", "2a", 0, 0, 0], ["In", "2d", 0, 0.5, 0.5], ["F", "4i", 0.2596, 0, 0.7849], ["F", "8j", 0.2139, 0.1557, 0.2448]], "relaxed_in": "r²SCAN+rVV10", "starting_structure": "a calculated one from the Alexandria database"}, "values": {"magnetic_order": "antiferromagnetic", "kind_of_order_is_decided_in_this_method": true, "net_moment_μB_per_formula_unit": 0.0, "site_moments_μB": {"Cu": [1.22, -1.22], "F1": [0.1, -0.1], "F2": [0.13, -0.13]}, "list_of_orders": [{"order": "the ground state's order (spins opposed in none of the Cu–Cu pairs at 4.76 Å and all at 4.95 Å)", "energy_meV_per_magnetic_atom": -1.0}, {"order": "parallel spins", "energy_meV_per_magnetic_atom": 0}, {"order": "spins opposed in all of the Cu–Cu pairs at 4.76 Å and none at 4.95 Å", "energy_meV_per_magnetic_atom": 0.2}, {"order": "spins opposed in half of the Cu–Cu pairs at 4.76 Å and none at 4.95 Å", "energy_meV_per_magnetic_atom": 0.5}]}, "ground_state": {"method": "r²SCAN+rVV10", "program": "dft", "energy_above_hull_meV_per_atom": 68}, "notes_on_the_results": {"notes": ["By their coarse meshes of k-points, the list's energies can be several meV off.", "Another structure of this formula, one from Alexandria in space group R-3, lies 56 meV per atom below the crystal.", "Spins are parallel out to 4.76 Å, and opposed in all of the Cu–Cu pairs at 4.94 Å and in none at 5.03 Å. The spins form alternating (001) layers, 4.8 Å apart.", "This is the lowest state found from eight collinear starts. The list's distances and energies, per Cu, are from rougher runs with fewer k-points, on the structure relaxed from parallel spins. With the two compared states relaxed and with the full k-points, this state lies 1.0 meV per Cu below parallel spins. The list leaves out further states, from +0.7 up."]}}